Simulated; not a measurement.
{"property": "XPS core-level shifts at a defect", "host": "diamond", "formula": "C", "space_group": "Fd-3m", "defect": "N on a site of C next to Si on a site of C", "symbol": "N_C–Si_C(-1)", "charge": -1, "series": ["Core-level shifts of Si in diamond", "Core-level shifts of N in diamond", "Core-level shifts of the host's atoms around a guest on a site of C next to Si on a site of C in diamond"], "method": "Every value is calculated by DFT, and not measured, in the plane-wave PAW program VASP 6.6.1. The cell has 216 sites, on a lattice from r²SCAN in our DFT code, with one mean-value k-point, a cutoff of 410 eV and the PAW files C, N and Si_GW. The start is the lowest state of this charge in an earlier search of many sites, shapes and spins, in r²SCAN and HSE06. Its relaxation is in the meta-GGA r²SCAN, as a closed shell. That state's bonds, charges and core levels are used to choose at most three atoms, within 5.5 Å of the defect. On that structure, r²SCAN, the screened hybrid HSE06 and the GGA PBEsol give each one's binding energy as the difference of two total energies (ΔSCF), without and with a whole core hole. Its electron leaves the cell, the valence electrons relax, and the atoms and the other core electrons are held. The hole has no spin, and there is no spin–orbit coupling. Such an energy holds a constant of the PAW file, so only its shift is given, from a reference in the same supercell. Our own code aligns each cell with the perfect one by its far atoms' core levels, and takes out the potential of a charged defect's images, as Kumagai and Oba's point charges (Phys. Rev. B 89, 195205) in the crystal's calculated static permittivity. The warm-ups start from neutral atoms' density, which in a charged cell draws a harmless warning from VASP's mixer (BRMIX).", "definitions": "A positive shift is to a higher binding energy. It's that between two peaks of one sample, with one Fermi level, in the limit of few defects. A defect that moves the Fermi level also moves all the peaks together, which isn't counted. A charged defect's own potential is counted, with no screening by free carriers or by a nearby defect of the other sign. The initial-state part is from the Kohn–Sham core level in the ground state, and the screening part is the rest, which is negative where the electrons screen the hole better than at the reference. The final state is the one that an SCF with a closed shell reached, and there are no satellites, widths or intensities. Few atoms lie beside a dilute defect, so a shift doesn't show that its peak could be seen. A small v is a vacancy.", "lab_check": "This method missed its lab check, whose mark was a mean miss of 25%. On 36 shifts of a host's atom with one or two known bonds changed, r²SCAN's mean miss was 0.63 eV, or 56% of the measured shifts' mean size (59% in HSE06 and 52% in PBEsol). Of the 34 that were measured at 0.3 eV or more, it gave 33 the right sign and 1 almost no shift, but it gave the smaller shift of Si–H in silicon the wrong sign. All are lines of O, C, Si, Ge or As, so no metal's line was checked, and none was measured at a lone defect in a bulk crystal. They are of the same bond at a surface, at an interface or in a film, where its strain, screening and charge differ. Our shift was too large in 13 of the 14 where our defect was charged (mostly O–H), and too small in 15 of the 22 where it was neutral. On 6 shifts between two forms of a guest, mostly in heavily doped or implanted samples, r²SCAN's mean miss was 2.55 eV (89%), with every sign right. Most of that miss is from two shifts in SiO₂ between forms of opposite charge, which it made about 2.5 times too large.", "known_error": "In our tests in r²SCAN, a cell about twice as large moved 35 shifts at 16 charged defects by a mean 0.02 eV (1.5% of their mean size) and at most 0.08, and 12 shifts at 6 neutral ones by a mean 0.04 eV (6%) and at most 0.15, at a deep defect in silicon. A cutoff of 600 eV with harder PAW files for the light elements moved 20 shifts by a mean 0.01 eV (0.7%). Like atoms' core levels in the perfect cells differ by up to 0.04 eV, and mostly by under 0.01, so a shift of under 0.1 eV means little. Searching 61 defects again, with three times the random moves, found a lower state at 7 of their 183 stable charges (4%).", "notes": ["With one k-point, atoms that should be alike beside a deep defect in silicon can differ in their places and shifts, and the most shifted of them is the one given. This host has shown the same error.", "In our tests on a few gas molecules, the frozen core of this PAW file for Si made Si 2p shifts about 10% larger than all-electron ΔSCF's in PySCF with bonds to F or Cl, and about 20% with bonds to O."], "lines": [{"line": "Si 2p", "atom": "Si1", "which": "the defect's own Si", "neighbours_in_r²SCAN": "1 N at 1.62 Å and 3 C at 1.74 to 1.81 Å", "against": "the line of Si_C(0) in the same crystal", "shift_eV": {"r²SCAN": -0.68, "HSE06": -0.69, "PBEsol": -0.72}, "agreement_between_methods": "The three methods agree on the sign. They span 0.04 eV, or 6% of their mean size.", "parts_in_r²SCAN_eV": {"initial_state": -0.56, "screening": -0.12}, "alignment_and_images_included_in_r²SCAN_eV": -0.62, "reference_sites_in_r²SCAN": [{"neighbours": "4 C at 1.72 Å"}]}, {"line": "N 1s", "atom": "N2", "which": "the defect's own N", "neighbours_in_r²SCAN": "2 C at 1.38 Å and 1 Si at 1.62 Å", "against": "the line of N_C(+1) in the same crystal", "shift_eV": {"r²SCAN": -6.54, "HSE06": -6.82, "PBEsol": -6.45}, "agreement_between_methods": "The three methods agree on the sign. They span 0.37 eV, or 6% of their mean size.", "parts_in_r²SCAN_eV": {"initial_state": -7.27, "screening": 0.73}, "alignment_and_images_included_in_r²SCAN_eV": -1.18, "reference_sites_in_r²SCAN": [{"neighbours": "4 C at 1.56 Å"}]}, {"line": "C 1s", "atom": "C7", "which": "the C whose bonds the defect changes most, or one of several such, which is on or near a site of its own, 1.8 Å from the nearest part of the defect", "neighbours_in_r²SCAN": "3 C at 1.52 to 1.53 Å and 1 Si at 1.81 Å", "against": "the line of C in the perfect crystal", "shift_eV": {"r²SCAN": -2.23, "HSE06": -2.27, "PBEsol": -2.18}, "agreement_between_methods": "The three methods agree on the sign. They span 0.09 eV, or 4% of their mean size.", "parts_in_r²SCAN_eV": {"initial_state": -2.26, "screening": 0.03}, "alignment_and_images_included_in_r²SCAN_eV": -0.52, "reference_sites_in_r²SCAN": [{"neighbours": "4 C at 1.54 Å"}]}], "structure_in_r²SCAN": {"shape": "One Si lies on a 4-fold site of C, with 1 N at 1.62 Å and 3 C at 1.74 to 1.81 Å. One N lies 0.53 Å from a 4-fold site of C, with 2 C at 1.38 Å and 1 Si at 1.62 Å. Those two atoms are 1.62 Å apart.", "largest_force_eV_per_Å": 0.03, "triplet_above_the_closed_shell_at_this_structure_and_k_point_eV": 2.19, "nearest_and_most_shifted_atoms": {"columns": "atom, x, y and z (Å from the defect's middle), and initial-state shift (eV; C 1s, N 1s and Si 2p) from its own site in the perfect crystal, or for one of the defect's own atoms from its reference", "rows": ["Si1 0.311 -0.678 0.314 -0.56", "N2 -0.311 0.678 -0.313 -7.27", "C3 0.495 1.218 -1.297 -0.14", "C4 -1.297 1.217 0.495 -0.14", "C5 -0.543 -1.701 1.431 -2.02", "C6 1.430 -1.700 -0.542 -2.01", "C7 1.417 0.238 1.418 -2.26", "C8 -1.365 -0.941 -1.359 -3.56", "C9 1.418 2.035 -0.420 -0.88", "C10 -0.422 2.034 1.419 -0.87", "C11 -0.409 2.001 -2.214 -0.75", "C12 -2.215 2.000 -0.408 -0.75", "C13 0.490 2.892 0.491 -0.66", "C14 0.486 -2.563 -1.364 -0.91", "C15 -1.367 -2.563 0.488 -0.92", "C16 1.342 0.177 -2.183 -0.49", "C17 -0.441 -1.683 -2.225 -1.26", "C18 -2.228 -1.684 -0.439 -1.28", "C19 -1.306 -2.545 -3.122 -1.01", "C20 -3.124 -2.546 -1.304 -1.03"]}, "references": {"N_C(+1)": "One N lies on a 4-fold site of C, with 4 C at 1.56 Å.", "Si_C(0)": "One Si lies on a 4-fold site of C, with 4 C at 1.72 Å."}, "primitive_cell_Å": ["0.0000 1.7799 -1.7799", "-1.7799 -1.7799 0.0000", "0.0000 1.7799 1.7799"], "supercell_matrix": [[-3, 0, 3], [-3, 0, -3], [-3, -6, -3]], "nearest_image_Å": 10.7}, "run_times": ["r²SCAN relaxation in VASP, with core levels and a triplet's single point, 2 runs (216 atoms): 276 to 466 s each on 16 vCPUs (AMD EPYC).", "r²SCAN relaxation of the perfect cell in VASP, with core levels and Bader charges (216 atoms): 156 s on 16 vCPUs (AMD EPYC).", "r²SCAN relaxation in VASP, with core levels, a triplet's single point and Bader charges (216 atoms): 265 s on 16 vCPUs (AMD EPYC).", "r²SCAN single point in VASP, and its Bader charges in critic2 (216 atoms): 141 s on 16 vCPUs (AMD EPYC).", "r²SCAN single points without a core hole and with each, in VASP, from a semilocal warm-up, 4 runs (216 atoms): 120 to 514 s each on 16 vCPUs (AMD EPYC).", "HSE06 single point without a core hole, in VASP, from a semilocal warm-up, 4 runs (216 atoms): 224 to 394 s each on 16 vCPUs (AMD EPYC, Intel Xeon).", "HSE06 single point with a core hole, in VASP, from a semilocal warm-up, 6 runs (216 atoms): 319 to 463 s each on 16 vCPUs (AMD EPYC, Intel Xeon).", "PBEsol single points without a core hole and with each, in VASP, from a semilocal warm-up, 4 runs (216 atoms): 136 to 354 s each on 16 vCPUs (AMD EPYC).", "PBEsol single point without a core hole, in VASP, from a semilocal warm-up (216 atoms): 80 s on 16 vCPUs (AMD EPYC)."]}